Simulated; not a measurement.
{"formula": "Ti2Pd3Pt", "space_group": "Cmmm", "property": "magnetic ground state among collinear orders", "method": {"name": "r²SCAN", "program": "dft", "known_error": "On metals with no moment on V to Ni or in an f shell in our tests, it told rightly whether a magnet has a net moment or is an antiferromagnet in 4 of 7, gave moments to 7 of 18 that have no magnetic order, and made weak magnets' moments several times too large. Its competing phases and elements may have used any of our builds. Put on one zero, their energies agreed within 0.13 meV per atom in nine of ten, but about one magnetic run in fifty ended in another state."}, "notes": ["The moments are spins alone, and a site's is that within a sphere whose radius is about 0.4 of its atom's shortest bond.", "The values with spin–orbit coupling rest on a further run, with no atom moved and the spins started along c. All the others leave it out.", "The polarisation is averaged over about 0.1 eV.", "r²SCAN can give a metal moments that are too large, or that the real one lacks, and can choose the wrong order."], "caution": "Some of these results are doubtful; see the notes after them.", "values": {"magnetic_order": "ferromagnetic", "kind_of_order_is_decided_in_this_method": true, "net_moment_μB_per_formula_unit": 1.3, "magnetisation_T": 0.17, "site_moments_μB": {"Ti": 0.52}, "spin_polarisation_at_fermi_level_percent": 48, "with_spin_orbit": {"sizes_of_spin_moments_μB": {"Ti": 0.5}, "net_spin_moment_μB_per_formula_unit": 1.23}, "without_it_on_the_same_k_points": {"sizes_of_spin_moments_μB": {"Ti": 0.5}, "net_spin_moment_μB_per_formula_unit": 1.24}, "list_of_orders": [{"order": "parallel spins", "energy_meV_per_magnetic_atom": 0}, {"order": "spins opposed in none of the Ti–Ti pairs at 2.92 Å, none at 3.77 Å and half at 3.91 Å", "energy_meV_per_magnetic_atom": 5.6}, {"order": "spins opposed in none of the Ti–Ti pairs at 2.92 Å, all at 3.77 Å and half at 3.91 Å", "energy_meV_per_magnetic_atom": 7.7}, {"order": "spins opposed in none of the Ti–Ti pairs at 2.92 Å, all at 3.77 Å and none at 3.91 Å", "energy_meV_per_magnetic_atom": 7.8}]}, "structure": {"cell": {"a": 3.912, "b": 11.881, "c": 3.898}, "sites": [["Ti", "4i", 0, 0.3414, 0], ["Pd", "2c", 0.5, 0, 0.5], ["Pd", "4j", 0, 0.1695, 0.5], ["Pt", "2a", 0, 0, 0]], "relaxed_in": "r²SCAN", "starting_structure": "a calculated one from the Alexandria database"}, "ground_state": {"method": "r²SCAN", "program": "dft", "energy_above_hull_meV_per_atom": 86}, "notes_on_the_results": {"notes": ["By their coarse meshes of k-points, the list's energies can be several meV off.", "This is the lowest state found from 14 collinear starts. The list's distances and energies, per Ti, are from rougher runs with fewer k-points, on the structure relaxed from parallel spins. With the two compared states relaxed and with the full k-points, the best other state lies 6.7 meV per Ti higher. The list leaves out further states, from +29 up."]}}